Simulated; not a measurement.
{"formula": "ZnFeSiO4", "space_group": "Cmcm", "property": "orbital make-up of the electronic states", "method": {"name": "r²SCAN+U (U = 2.5 eV on Fe), with Löwdin's projections of the states", "program": "our DFT code", "known_error": "In our tests on eleven compounds of Cr to Ni, VASP's U, which acts on other orbitals than our DFT code's, gave the d states 1 to 9 points more of the valence edge, in one made the lowest empty state another band's, and moved the d states' centre up by up to 0.4 eV and the anion's p down by up to 0.6 in the five where those were compared, while another choice of orbitals often changes a share by 10 to 60% of itself."}, "notes": ["Our DFT code projects the states on free atoms' orbitals, made orthogonal by Löwdin's method, and our own script averages over energy, so counts and shares are approximate.", "A shell's centre is the mean energy of the middle 80% of its filled states, over all its element's atoms, and its marks are the means around their 10% and 90% points. Its count includes its share of the bonds, so a formally empty shell has one too.", "What a shell has below the lowest energy that is counted, as in the 2s bands of N, O and F, is left out, so its count can be short.", "In our tests against measurement (in arXiv:1505.05245 and arXiv:2007.11150), r²SCAN put the d states of Zn and Cd 1.6 to 3.2 eV too high.", "Energies are from the valence-band top, and states are counted down to −12 eV, or −17 for Zn 3d. A shell may have gaps between its marks, so its centre is a mean and needn't be a level. Weight in a distant band can pull a mark far out, and the centre too.", "The U lowers the filled states of the shell that it acts on and raises the empty ones, so these figures depend on its size.", "The shares of the highest filled and the lowest empty state are means over any states that are degenerate with them. Those within 0.3 eV can differ, since a flatter band nearby can outweigh that state.", "The remaining notes are on the crystal's structure and ground state.", "In our tests on oxides, the gap in r²SCAN with a U missed measured ones by 0.5 eV on average, and was about as often too wide as too narrow.", "r²SCAN+U can choose the wrong magnetic order, or give one to a crystal that really has none."], "caution": "Some of these results are doubtful; see the notes after them.", "values": {"filled_shells": {"Zn 3d": {"electrons_per_atom": 9.9, "centre_eV": -6.33, "lower_mark_eV": -7.4, "upper_mark_eV": -4.1}, "Fe 3d": {"electrons_per_atom": 6.2, "centre_eV": -3.34, "lower_mark_eV": -6.2, "upper_mark_eV": -0.3}, "Si 3p": {"electrons_per_atom": 0.9, "centre_eV": -6.24, "lower_mark_eV": -7.7, "upper_mark_eV": -3.5}, "O 2p": {"electrons_per_atom": 5.2, "centre_eV": -4.7, "lower_mark_eV": -7.7, "upper_mark_eV": -2.3}}, "shares_within_0.3_eV_of_the_valence_band_top_percent": {"Fe 3d": 91, "O 2p": 7, "the rest": 1}, "shares_within_0.3_eV_of_the_conduction_band_bottom_percent": {"O 2p": 5, "Si 3p": 1, "Fe 3d": 1, "Zn 3d": 1, "the rest": 92}, "shares_of_the_highest_filled_state_percent": {"Fe 3d": 91, "O 2p": 8, "the rest": 1}, "shares_of_the_lowest_empty_state_percent": {"O 2p": 2, "Si 3p": 1, "Fe 3d": 1, "Zn 3d": 1, "the rest": 95}}, "structure": {"cell": {"a": 5.743, "b": 8.568, "c": 6.085}, "sites": [["Zn", "4c", 0, 0.3377, 0.25], ["Fe", "4a", 0, 0, 0], ["Si", "4c", 0, 0.6487, 0.25], ["O", "8f", 0, 0.24, 0.5335], ["O", "8g", 0.2234, 0.5276, 0.25]], "relaxed_in": "r²SCAN+U (U = 2.5 eV on Fe)", "starting_structure": "a calculated one from the Alexandria database"}, "ground_state": {"method": "r²SCAN+U", "program": "our DFT code", "energy_above_hull_meV_per_atom": 33, "magnetic_order": "antiferromagnetic"}, "notes_on_the_results": {"notes": ["The rest of the states lies in shells that aren't named, such as most elements' outer s, or in no orbital, as between the atoms. At the conduction-band bottom it is so large that the named shells are a poor description. Most metals' empty p shells aren't projected on, so their neighbours' counts and shares take in part of that weight.", "The remaining notes are on the crystal's structure and ground state.", "In rougher runs, whose k-points may differ, another magnetic order lies only 1.7 meV per Fe above the one that is given, and has a gap in r²SCAN+U that is about 0.4 eV narrower.", "The electrons with a U may settle in several states, and this is the lowest that a search found in this cell."]}, "run_times": {"this_property": ["Our DFT code, r²SCAN+U single point with density of states (14 atoms, 144 k-points, 1,296-point k-mesh for the density of states, spin-polarised): 44 s on 16 vCPUs (AMD EPYC)."]}}